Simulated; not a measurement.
{"formula": "Ba2HfS4", "space_group": "P2_1/m", "property": "effective masses", "method": {"name": "r²SCAN+rVV10 without spin–orbit coupling or phonons, as the bare bands' conductivity masses, averaged over each edge's carriers at 300 K", "program": "The DFT code and BoltzTraP2 26.3.1", "known_error": "In our tests against HSE06 with spin–orbit coupling, r²SCAN's mean masses were 8% off for the electrons of 12 semiconductors and 13% off for the holes of nine, which were mostly too light."}, "notes": ["A carrier's mass is the harmonic mean over directions.", "The distance to the next band is the least at one k-point, among the states within 0.1 eV of the edge.", "Coordinates of k are in the reciprocal axes of the conventional cell.", "The remaining notes are on the crystal's structure and ground state.", "The gap in r²SCAN+rVV10 is typically 20 to 30% too narrow, by our tests."], "values": {"electron_mass_mₑ": 0.72, "electron_masses_by_direction_mₑ": {"normal to the ab plane": 0.5, "along a": 0.89, "along b": 0.94}, "electron_density_of_states_mass_mₑ": 0.72, "effective_density_of_conduction_states_at_300_K_per_cm3": 1.5e+19, "conduction_bottom_at": "zone-boundary point k = (0.5, 0, 0)", "distance_to_the_next_conduction_band_eV": 0.61, "hole_mass_mₑ": 1.5, "hole_masses_by_direction_mₑ": {"along b": 0.62, "at 3° from [10−1]": 3.8, "at 10° from [101]": 5.8}, "hole_density_of_states_mass_mₑ": 2.6, "effective_density_of_valence_states_at_300_K_per_cm3": 1e+20, "valence_top_at": "zone-boundary point k = (0.5, 0, 0)", "distance_to_the_next_valence_band_eV": 0.0}, "structure": {"cell": {"a": 7.15, "b": 6.942, "c": 8.874, "beta": 109.12}, "sites": [["Ba", "2e", 0.2082, 0.25, 0.0475], ["Ba", "2e", 0.2801, 0.25, 0.5693], ["Hf", "2e", 0.7716, 0.25, 0.2027], ["S", "2e", 0.5702, 0.25, 0.3689], ["S", "2e", 0.5964, 0.25, 0.9249], ["S", "4f", 0.0016, 0.008, 0.7342]], "relaxed_in": "r²SCAN+rVV10", "starting_structure": "a calculated one from the Alexandria database"}, "ground_state": {"method": "r²SCAN+rVV10", "program": "dft", "energy_above_hull_meV_per_atom": 100, "magnetic_order": "none"}, "notes_on_the_results": {"notes": ["The remaining notes are on the crystal's structure and ground state.", "Another structure of this formula, one from the Materials Project in space group I4/mmm, lies 98 meV per atom below the crystal."]}, "run_times": {"this_property": ["r²SCAN+rVV10 single point with band energies, 5 runs (14 atoms, 24 k-points): from 11 s (bands at 42 k-points) to 29 s (bands at 320 k-points) on 16 vCPUs (AMD EPYC), summing to 1.7 min.", "r²SCAN+rVV10 single point with band energies (14 atoms, 24 k-points, bands at 5 k-points): 17 s on 4 vCPUs (AMD EPYC).", "BoltzTraP2, band interpolation and Boltzmann transport (14 atoms, 6 bands, 505 irreducible k-points): 14 s on 4 vCPUs (AMD EPYC).", "Together these used 30 vCPU-minutes."]}}